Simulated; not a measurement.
{"formula": "Ti3GeC2", "space_group": "P6_3/mmc", "property": "the elastic constants, and the bulk, shear and Young's moduli", "method": {"name": "small strains, starting from the crystal as relaxed in optB86b-vdW", "program": "VASP 6.6.1", "run_in": "optB86b-vdW", "as_run": ["VASP strained the relaxed crystal, in optB86b-vdW."], "in_general": "The cell is strained slightly along each independent direction, its atoms are relaxed, and the elastic constants are read from the stresses, in the ground state's own method and magnetic order. The moduli are Hill's means for a dense polycrystal at 0 K. They say how a perfect crystal gives at first, and nothing of when it yields or breaks. Our DFT code, VASP or ABINIT gives the forces and stresses, and our own scripts fit the constants to them. Outside our DFT code they also relax the atoms, and they correct VASP's stress for its cutoff."}, "notes": ["VASP strained the relaxed crystal, in optB86b-vdW."], "values": {"bulk_modulus_in_GPa": 185, "shear_modulus_in_GPa": 134, "Young's_modulus_in_GPa": 324}, "structure": {"cell": {"a": 3.083, "c": 17.762}, "sites": [["Ti", "2a", 0, 0, 0], ["Ti", "4f", "1/3", "2/3", 0.1329], ["Ge", "2b", 0, 0, 0.25], ["C", "4f", "1/3", "2/3", 0.5718]], "relaxed_in": "optB86b-vdW", "starting_structure": "a calculated one from the Materials Project"}, "notes_on_the_results": {"notes": ["Elastic constants in GPa (atoms relaxed under strains of about 2%, x along a and y in the plane of a and b): C₁₁ = 366, C₁₂ = 96.1, C₁₃ = 99.3, C₃₃ = 339, C₄₄ = 139.", "A polycrystal, by Hill's mean: bulk modulus 185 GPa, shear modulus 134 GPa, Young's modulus 324 GPa, Poisson's ratio 0.21."]}, "run_times": {"this_calculation": ["The learned potential PET-OMat, finite-difference Hessian to precondition DFT's relaxation, 4 runs (12 atoms): 7 to 8 s each on 4 vCPUs (Intel Xeon), summing to 29 s.", "VASP, optB86b-vdW relaxation in a fixed cell for the elastic constants, 4 runs (12 atoms, 1,444 k-points, 3 steps): 7.8 to 39 min each on 16 vCPUs (AMD EPYC), summing to 84 min.", "Together these used 22 vCPU-hours."]}}